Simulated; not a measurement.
{"formula": "LaPd3", "space_group": "Pm-3m", "property": "relaxed structure and ground state", "method": {"name": "vdW-DF2", "program": "VASP 6.6.1", "in_general": "The crystal is relaxed with density functional theory in VASP, a plane-wave PAW code, using vdW-DF2, a nonlocal van der Waals functional, with spin. DFT starts from a learned potential's guess (PET-MAD or PET-OMat) where that lies near the starting structure, and from the starting structure too where the guess goes far. A few collinear magnetic orders are tried wherever a moment survives, and the relaxation keeps the starting symmetry unless such an order lowers it. All this is at 0 K, for perfectly ordered crystals, without zero-point energy, spin–orbit coupling or a Hubbard U. VASP gives the energies, forces and stresses, and our own optimiser moves the atoms and the cell, with the stress corrected for the finite cutoff."}, "values": {"volume_Å3_per_atom": 21.16, "density_g_per_cm3": 8.99, "formation_energy_eV_per_atom": -0.877, "band_gap_eV": 0.0, "magnetic_order": "none"}, "structure": {"cell": {"a": 4.39}, "sites": [["La", "1a", 0, 0, 0], ["Pd", "3c", 0, 0.5, 0.5]], "relaxed_in": "vdW-DF2", "starting_structure": "a measured one from the Crystallography Open Database", "before_relaxation": {"space_group": "Pm-3m", "cell": {"a": 4.228}, "sites": [["La", "1a", 0, 0, 0], ["Pd", "3c", 0, 0.5, 0.5]]}}, "measured": ["Measured at an unlisted temperature: a = 4.228 Å (Croft and Levine, Journal of Applied Physics 53, 2122, 1982; COD 1523422). The relaxed volume is 11.9% larger."], "notes_on_the_results": {"notes": ["Relaxed LaPd₃: space group Pm-3m, 4 atoms in the primitive cell, 21.16 Å³ per atom, 8.99 g/cm³", "Neighbours: La has 12 Pd at 3.10 Å [cuboctahedron]. Pd has 4 La at 3.10 Å and 8 Pd at 3.10 Å [cuboctahedron].", "Formation energy: −0.877 eV per atom, from double hcp La (space group P6_3/mmc) and fcc Pd (space group Fm-3m, ferromagnetic in vdW-DF2, unlike the real metal).", "Magnetism: no moments. No lower state came from starting with parallel spins.", "Band gap (vdW-DF2): none, so it is a metal. The density of states at the Fermi level, averaged over about 0.1 eV, is 0.27 per eV per atom."]}, "run_times": {"this_calculation": ["VASP, vdW-DF2 single point, 3 runs (4 atoms, light settings): from 21 s (7×7×7 k-mesh) to 37 s (7×7×7 k-mesh, spin-polarised) on 16 vCPUs, summing to 86 s.", "The learned potential PET-OMat, finite-difference Hessian to precondition DFT's relaxation, 2 runs (4 atoms): 9 s each on 4 vCPUs (AMD EPYC).", "VASP, vdW-DF2 relaxation, 2 runs (4 atoms): 78 s (256 k-points, 4 steps) and 2.2 min (1,372 k-points, 3 steps) on 16 vCPUs.", "VASP, vdW-DF2 single point with band energies (4 atoms, 500 k-points, bands at 68 k-points): 56 s on 16 vCPUs (AMD EPYC).", "Together these used 95 vCPU-minutes."]}}